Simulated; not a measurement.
{"formula": "ZrCo2Sn2", "space_group": "Pmmn", "property": "orbital make-up of the electronic states", "method": {"name": "r²SCAN, with Löwdin's projections of the states", "program": "our DFT code", "known_error": "In our tests on 61 crystals, our DFT code and VASP agreed within 0.05 eV on a centre and 1 point on a share nine times in ten, but another choice of orbitals often changes a share by 10 to 60% of itself, and typically moves a centre by 0.1 eV, or by 0.3 for an early metal's d and 0.7 for a metal's p."}, "notes": ["Our DFT code projects the states on free atoms' orbitals, made orthogonal by Löwdin's method, and our own script averages over energy, so counts and shares are approximate.", "A shell's centre is the mean energy of the middle 80% of its filled states, over all its element's atoms, and its marks are the means around their 10% and 90% points. Its count includes its share of the bonds, so a formally empty shell has one too.", "Energies are from the Fermi level, and states are counted down to −12 eV, or −17 for Zr 4d, Sn 5s and Sn 5p. A shell may have gaps between its marks, so its centre is a mean and needn't be a level. Weight in a distant band can pull a mark far out, and the centre too.", "Densities of states are of both spins, and are converged to about 5%, except beside narrow peaks and in dips. Those at the Fermi level are averaged over about 0.1 eV, so beside a steep edge they take in its tail.", "The rest of the states lies in shells that aren't named, such as most elements' outer s, or in no orbital, as between the atoms. Most metals' empty p shells aren't projected on, so their neighbours' counts and shares take in part of that weight.", "These states are calculated without spin–orbit coupling, which would split Sn 5p.", "The remaining notes are on the crystal's structure and ground state.", "r²SCAN puts the magnetic metals Cr, Fe and Co too low in energy beside many of their compounds, so one that has been made can seem unstable, most of all where that element is among its competing phases. r²SCAN puts grey tin, the reference for Sn, about 0.1 eV per atom too far below white tin, the metal (against the real difference in Mehl et al., arXiv:2010.07168). So a metal's formation energy can be about 0.1 eV too high for each Sn atom, as our fit to measured intermetallics also finds, with a wide scatter. That changes its energy above the hull only where elemental Sn is a competing phase.", "r²SCAN can give a metal moments that are too large, or that the real one lacks, and can choose the wrong order."], "caution": "The crystal's structure or ground state is in some doubt; see the notes after the results.", "structure": {"origin_choice": 2, "cell": {"a": 4.312, "b": 4.394, "c": 9.338}, "sites": [["Zr", "2a", 0.25, 0.25, 0.172], ["Co", "2b", 0.25, 0.75, 0.3292], ["Co", "2b", 0.25, 0.75, 0.9988], ["Sn", "2a", 0.25, 0.25, 0.4963], ["Sn", "2a", 0.25, 0.25, 0.8313]], "relaxed_in": "r²SCAN", "starting_structure": "a calculated one from the Alexandria database"}, "values": {"filled_shells": {"Zr 4d": {"electrons_per_atom": 3.2, "centre_eV": -2.5, "lower_mark_eV": -5.8, "upper_mark_eV": -0.8}, "Co 3d": {"electrons_per_atom": 8.0, "centre_eV": -1.81, "lower_mark_eV": -3.4, "upper_mark_eV": -0.8}, "Sn 5s": {"electrons_per_atom": 1.4, "centre_eV": -8.04, "lower_mark_eV": -10.1, "upper_mark_eV": -3.7}, "Sn 5p": {"electrons_per_atom": 2.8, "centre_eV": -3.47, "lower_mark_eV": -6.8, "upper_mark_eV": -1.0}}, "states_at_the_fermi_level_per_eV_per_atom": 0.33, "mean_states_per_eV_per_atom_in_ranges_from_the_fermi_level": {"−1.5 to 0 eV": 1.16, "−0.3 to 0 eV": 0.38, "0 to 0.3 eV": 0.36, "0 to 1.5 eV": 0.51}, "shares_at_the_fermi_level_percent": {"Co 3d": 47, "Sn 5p": 22, "Zr 4d": 21, "Sn 5s": 3, "the rest": 8}, "states_at_the_fermi_level_per_eV_per_atom_of_its_element": {"Zr 4d": 0.34, "Co 3d": 0.38, "Sn 5s": 0.025, "Sn 5p": 0.18}}, "ground_state": {"method": "r²SCAN", "program": "our DFT code", "energy_above_hull_meV_per_atom": 84, "magnetic_order": "antiferromagnetic", "kind_of_order_is_decided_in_this_method": false}, "notes_on_the_results": {"notes": ["Within 1.5 eV of the Fermi level the density of states, per eV and atom and averaged over about 0.1 eV, is highest (2.37) at −1.30 eV. It stays above half of that from −2.38 to −0.98 eV, which reaches beyond those 1.5 eV. Within 1.5 eV of the Fermi level it is lowest (0.22) at +0.60 eV.", "The remaining notes are on the crystal's structure and ground state.", "The magnetic order is undecided, since the lowest states are too close to rank with confidence."]}, "run_times": {"this_property": ["Our DFT code, r²SCAN single point with density of states (20 atoms, 192 k-points, 900-point k-mesh for the density of states, spin-polarised): 2.2 min on 16 vCPUs (AMD EPYC)."]}}